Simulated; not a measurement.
{"material": "amorphous SiO₂/largely crystalline HfO₂ with an oxide layer of 75% W and 25% Yb", "family": "dipole layers between amorphous silica and largely crystalline hafnia", "design": {"dopant": "W", "codopant": "Yb", "share": 25}, "added_cations_1e14_per_cm2": {"W": 5.44, "Yb": 1.81}, "method": "Learned potentials made this structure. NEP89 quenched the two films, and PET-MAD relaxed them, and then, with every mass set to 25 u, melted the middle of the stack at 5000 K, held it at 3200 K for 4.5 ps, cooled it to 1400 K in 9 ps and then to 100 K, and relaxed it. r²SCAN in VASP at 420 eV (PAW, Γ point, dipole correction) then relaxed it for up to 12 steps, towards 0.12 eV/Å. Atoms tagged 0 stayed where the potentials put them, and those tagged 2 moved as one body. A threshold shift is the vacuum step of a blank, which is the same stack with a layer of HfO₂, less this stack's. The learned potential is poor for open 4f shells, so it melted Lu in place of Yb, and only the DFT relaxation tells the two apart. There Yb is trivalent, with its 4f electrons held in the core, so their levels are left out of the gap. Our DFT code has no PAW file of Eu, Gd or Yb with 4f in the core, so VASP calculated these cells. The undoped ones are our DFT code's.", "check_against_measurements": "This method missed its check: for six elements, differences between mean shifts were 0.32 V off, where 0.25 was allowed and predicting no change gives 0.44. That supports a large change's direction, and not its size. The other quantities are unchecked. No measured shift was compared for W. No measured shift was compared for Yb.", "limits": "There is no silicon channel, gate metal or fixed charge, and the layer was put at the interface by hand. The potentials have no explicit long-range electrostatics. PET-MAD's energies favour large dipoles more than r²SCAN's do, so it probably exaggerates differences between layers. The slab's free faces can set its gap. The melt's height is fixed by an assumed volume for each oxide, which the added thickness mostly repeats.", "note": "This is one small glass. Its step scatters from glass to glass by 0.6 to 1.2 V, depending on the layer, so only the mean of many is a prediction. A state's shares are of its weight inside VASP's PAW spheres, and another division would give other shares.", "zero_of_the_shifts": "The blank only adds HfO₂ to HfO₂, which should shift nothing, yet its vacuum step lies 0.26 ± 0.05 V from that of the stack with no layer, for an unknown cause. So the zero of these shifts is unsure by about that much, and those from the blank were mostly more negative than the measured ones. This layer's mean shift is negative from the blank and positive from the stack with no layer, so the calculation doesn't show which way it moves a threshold.", "threshold_shift_of_all_cells_V": {"mean": -0.183, "standard_error": 0.09, "cells": 126, "mean_from_the_stack_with_no_layer": 0.083}, "r2SCAN": {"vacuum_step_hafnia_less_silica_eV": -1.66, "slab_gap_eV": 3.074, "highest_filled_state_shares": {"Si": 0.0, "O": 0.89, "Hf": 0.11, "W": 0.0, "Yb": 0.0}, "lowest_empty_state_shares": {"Si": 0.0, "O": 0.23, "Hf": 0.1, "W": 0.67, "Yb": 0.01}, "threshold_shift_V": 0.412, "largest_force_left_eV_per_angstrom": 0.157, "dopants": {"W": {"effective_coordination_number": 4.36, "oxygen_bond_angstrom": 1.834, "share_of_its_oxygens_on_Si": 0.15, "share_of_its_oxygens_on_Hf": 0.46}, "Yb": {"effective_coordination_number": 5.07, "oxygen_bond_angstrom": 2.184, "share_of_its_oxygens_on_Si": 0.09, "share_of_its_oxygens_on_Hf": 0.45}}, "Si_O_Si_bridges": 45, "oxygens_on_one_Si": 6, "O_O_bonds": 0}, "structure_from_the_learned_potentials": {"cell_angstrom": [10.5, 10.5, 30.0], "elements": "Si O O O O O O Si O Si O O Si O Si Si O O O O O O O Si O Si Si Si O Si O O Si O Si O O O Si Si O O O O O O Si Si O O O O O O Si Si O O O O O Si Si O O O O Si O Si O Si Hf O O Hf O O Hf Hf Hf O O Hf O O Hf O O O O O O Hf Hf O O Hf O O O O O O O O Hf O O Hf O O Hf Hf O O Hf O O O O O O Hf O Hf O O O Hf O O O Hf Hf Hf Hf O O O O O Hf Hf O O W W O Yb O O O O Yb O W O W O W O O O O O O O W O O O O", "tags": "11101010101011101001100101010110001111101001011000011100110100110100000121111222111222112121221211121112111222122122121122212111121221212121222211111111111111111111111111111", "positions_angstrom": [[8.399, 5.126, 11.811], [3.159, 9.608, 10.913], [0.349, 7.646, 13.601], [4.388, 4.452, 6.002], [2.322, 3.905, 21.225], [7.135, 4.186, 5.935], [1.717, 1.164, 11.473], [8.097, 5.47, 6.311], [6.163, 3.128, 12.041], [2.338, 1.19, 5.747], [6.238, 1.568, 9.746], [5.652, 2.505, 7.38], [5.536, 7.651, 9.574], [6.82, 6.668, 9.783], [0.744, 6.545, 12.46], [0.326, 8.301, 8.372], [8.427, 10.295, 10.178], [5.387, 7.601, 7.98], [7.51, 8.94, 6.913], [5.958, 9.092, 10.223], [4.213, 4.894, 12.396], [2.685, 3.723, 7.715], [7.8, 0.941, 7.504], [0.981, 2.547, 11.008], [9.202, 10.196, 5.358], [5.85, 1.705, 11.349], [0.176, 9.542, 5.689], [2.717, 4.271, 12.722], [9.549, 5.746, 5.61], [3.122, 0.718, 10.832], [8.069, 8.577, 11.782], [5.148, 8.707, 5.718], [6.307, 1.23, 8.152], [0.181, 9.492, 7.304], [2.661, 8.15, 10.388], [6.893, 5.656, 12.228], [9.73, 8.158, 9.536], [4.05, 7.316, 10.144], [7.342, 5.303, 9.056], [5.132, 10.328, 5.974], [10.107, 2.528, 11.823], [1.743, 5.409, 5.774], [5.978, 4.854, 8.216], [2.004, 3.776, 11.336], [0.517, 6.892, 7.582], [3.315, 1.533, 9.418], [5.77, 4.574, 12.753], [0.481, 6.482, 6.008], [0.49, 7.967, 5.222], [2.345, 2.781, 5.289], [3.814, 0.568, 5.429], [9.319, 0.539, 13.408], [1.783, 8.502, 9.08], [1.653, 5.436, 13.213], [2.765, 4.144, 6.144], [6.256, 7.944, 6.65], [8.132, 4.558, 10.29], [10.01, 3.572, 18.03], [8.501, 5.274, 7.886], [4.33, 1.33, 11.695], [6.557, 0.323, 5.312], [7.849, 10.387, 6.242], [7.147, 9.764, 11.082], [0.024, 9.411, 11.81], [1.267, 0.123, 5.117], [0.932, 2.577, 9.374], [5.297, 0.058, 7.6], [2.272, 2.344, 8.46], [1.971, 1.234, 7.33], [5.749, 4.013, 6.826], [7.004, 6.656, 6.031], [9.332, 9.076, 10.8], [9.941, 2.219, 24.448], [2.477, 7.546, 21.273], [4.933, 0.437, 21.006], [9.461, 5.789, 21.044], [7.492, 4.112, 21.264], [3.543, 3.968, 24.874], [2.101, 7.467, 23.352], [4.692, 5.716, 24.44], [0.828, 3.492, 19.631], [6.363, 0.715, 17.418], [2.615, 4.472, 18.825], [9.939, 5.718, 24.456], [5.941, 5.717, 22.855], [5.983, 0.466, 24.822], [8.691, 2.332, 20.851], [4.752, 4.466, 20.503], [8.792, 7.47, 24.883], [5.959, 6.337, 18.14], [8.795, 0.475, 24.882], [10.402, 1.645, 19.971], [8.792, 3.967, 24.878], [4.69, 9.214, 24.446], [8.84, 9.002, 20.782], [0.691, 9.212, 22.871], [6.089, 3.401, 16.864], [6.276, 5.184, 16.177], [8.218, 5.049, 16.542], [0.734, 3.97, 24.821], [7.85, 9.349, 18.982], [2.804, 3.255, 16.575], [8.635, 4.062, 13.033], [3.219, 9.215, 23.058], [7.515, 7.323, 21.219], [1.711, 7.25, 11.355], [9.655, 5.625, 17.821], [8.47, 2.22, 23.059], [0.735, 0.468, 24.821], [7.356, 7.469, 23.349], [1.078, 5.614, 16.643], [3.543, 7.466, 24.873], [9.942, 9.218, 24.458], [4.821, 1.853, 17.079], [8.47, 9.221, 23.072], [3.215, 5.717, 23.057], [6.372, 0.478, 19.442], [0.698, 2.217, 22.865], [8.281, 5.69, 19.353], [7.833, 0.406, 21.191], [0.689, 5.721, 22.869], [3.222, 2.216, 23.064], [5.984, 3.973, 24.821], [3.731, 2.164, 20.766], [3.544, 0.465, 24.877], [3.728, 9.215, 20.874], [1.101, 0.532, 17.509], [2.284, 2.003, 19.333], [4.136, 5.609, 16.26], [7.357, 0.47, 23.354], [10.077, 7.599, 21.209], [8.468, 5.72, 23.068], [5.983, 7.463, 24.817], [6.362, 5.701, 20.409], [7.354, 3.97, 23.349], [3.136, 5.771, 20.487], [4.69, 2.217, 24.453], [5.152, 9.203, 19.149], [5.944, 2.223, 22.87], [0.428, 5.585, 19.559], [0.733, 7.469, 24.83], [5.944, 9.213, 22.864], [2.105, 3.966, 23.348], [2.106, 0.466, 23.35], [2.633, 9.524, 19.194], [10.027, 3.827, 21.152], [1.271, 0.285, 19.206], [4.691, 7.691, 18.169], [5.956, 4.642, 14.357], [8.223, 2.405, 17.107], [0.127, 2.672, 14.706], [9.372, 9.072, 15.229], [2.824, 3.088, 13.776], [4.79, 7.084, 20.441], [2.129, 1.677, 15.082], [2.427, 0.434, 21.24], [8.524, 9.119, 17.13], [4.819, 1.921, 19.087], [2.671, 4.973, 17.072], [9.788, 6.026, 11.845], [10.335, 9.457, 13.764], [6.688, 0.48, 12.034], [7.999, 2.313, 14.901], [4.428, 8.282, 16.608], [3.129, 6.75, 18.465], [1.26, 10.259, 14.341], [3.811, 0.841, 15.852], [7.062, 8.488, 16.471], [9.271, 2.404, 13.646], [7.621, 2.13, 19.223], [8.954, 0.379, 17.015], [10.418, 9.688, 19.703], [9.602, 7.712, 17.565]]}, "structure_after_r2SCAN": {"cell_angstrom": [10.5, 10.5, 30.0], "elements": "Si O O O O O O Si O Si O O Si O Si Si O O O O O O O Si O Si Si Si O Si O O Si O Si O O O Si Si O O O O O O Si Si O O O O O O Si Si O O O O O Si Si O O O O Si O Si O Si Hf O O Hf O O Hf Hf Hf O O Hf O O Hf O O O O O O Hf Hf O O Hf O O O O O O O O Hf O O Hf O O Hf Hf O O Hf O O O O O O Hf O Hf O O O Hf O O O Hf Hf Hf Hf O O O O O Hf Hf O O W W O Yb O O O O Yb O W O W O W O O O O O O O W O O O O", "tags": "11101010101011101001100101010110001111101001011000011100110100110100000121111222111222112121221211121112111222122122121122212111121221212121222211111111111111111111111111111", "positions_angstrom": [[8.431, 5.168, 11.793], [3.135, 9.651, 10.913], [0.381, 7.672, 13.576], [4.388, 4.452, 6.002], [2.284, 3.922, 21.083], [7.135, 4.186, 5.935], [1.758, 1.254, 11.526], [8.097, 5.47, 6.311], [6.179, 3.171, 12.003], [2.338, 1.19, 5.747], [6.24, 1.564, 9.744], [5.652, 2.505, 7.38], [5.556, 7.678, 9.572], [6.83, 6.68, 9.773], [0.77, 6.575, 12.428], [0.326, 8.301, 8.372], [8.456, 10.332, 10.17], [5.387, 7.601, 7.98], [7.51, 8.94, 6.913], [6.003, 9.115, 10.221], [4.25, 4.977, 12.284], [2.685, 3.723, 7.715], [7.8, 0.941, 7.504], [1.006, 2.606, 10.989], [9.202, 10.196, 5.358], [5.875, 1.73, 11.345], [0.176, 9.542, 5.689], [2.765, 4.349, 12.63], [9.549, 5.746, 5.61], [3.137, 0.758, 10.854], [8.123, 8.628, 11.795], [5.148, 8.707, 5.718], [6.307, 1.23, 8.152], [0.181, 9.492, 7.304], [2.672, 8.189, 10.375], [6.926, 5.706, 12.201], [9.725, 8.163, 9.528], [4.07, 7.372, 10.152], [7.345, 5.305, 9.055], [5.132, 10.328, 5.974], [10.124, 2.611, 11.788], [1.743, 5.409, 5.774], [5.978, 4.854, 8.216], [2.02, 3.856, 11.26], [0.517, 6.892, 7.582], [3.321, 1.562, 9.434], [5.788, 4.627, 12.696], [0.481, 6.482, 6.008], [0.49, 7.967, 5.222], [2.345, 2.781, 5.289], [3.814, 0.568, 5.429], [9.401, 0.582, 13.359], [1.788, 8.521, 9.065], [1.693, 5.477, 13.177], [2.765, 4.144, 6.144], [6.256, 7.944, 6.65], [8.145, 4.57, 10.288], [9.983, 3.617, 17.899], [8.501, 5.274, 7.886], [4.366, 1.333, 11.711], [6.557, 0.323, 5.312], [7.849, 10.387, 6.242], [7.181, 9.8, 11.085], [0.089, 9.445, 11.75], [1.267, 0.123, 5.117], [0.926, 2.562, 9.363], [5.297, 0.058, 7.6], [2.272, 2.344, 8.46], [1.971, 1.234, 7.33], [5.749, 4.013, 6.826], [7.004, 6.656, 6.031], [9.364, 9.111, 10.778], [9.89, 2.237, 24.287], [2.451, 7.566, 21.138], [4.876, 0.479, 20.874], [9.418, 5.79, 20.901], [7.464, 4.153, 21.116], [3.492, 3.986, 24.714], [2.05, 7.485, 23.192], [4.641, 5.734, 24.28], [0.787, 3.509, 19.491], [6.352, 0.784, 17.31], [2.586, 4.481, 18.704], [9.888, 5.736, 24.296], [5.89, 5.735, 22.695], [5.932, 0.484, 24.661], [8.674, 2.346, 20.722], [4.717, 4.503, 20.349], [8.74, 7.488, 24.722], [5.957, 6.386, 18.041], [8.744, 0.493, 24.722], [10.358, 1.665, 19.822], [8.741, 3.985, 24.717], [4.639, 9.232, 24.286], [8.793, 9.02, 20.654], [0.64, 9.23, 22.71], [6.15, 3.49, 16.809], [6.291, 5.263, 16.096], [8.229, 5.187, 16.399], [0.683, 3.988, 24.66], [7.818, 9.391, 18.881], [2.793, 3.294, 16.451], [8.671, 4.13, 13.034], [3.168, 9.233, 22.898], [7.454, 7.342, 21.075], [1.734, 7.276, 11.332], [9.649, 5.676, 17.692], [8.419, 2.238, 22.898], [0.684, 0.486, 24.66], [7.305, 7.487, 23.189], [1.05, 5.658, 16.524], [3.492, 7.484, 24.713], [9.891, 9.236, 24.297], [4.852, 1.951, 16.945], [8.418, 9.239, 22.911], [3.164, 5.735, 22.897], [6.34, 0.514, 19.307], [0.647, 2.235, 22.705], [8.264, 5.71, 19.211], [7.787, 0.432, 21.061], [0.638, 5.739, 22.708], [3.171, 2.234, 22.904], [5.933, 3.991, 24.661], [3.69, 2.193, 20.609], [3.493, 0.483, 24.717], [3.72, 9.23, 20.758], [1.128, 0.485, 17.39], [2.234, 2.023, 19.205], [4.158, 5.659, 16.184], [7.306, 0.488, 23.194], [10.006, 7.606, 21.066], [8.417, 5.738, 22.907], [5.932, 7.481, 24.656], [6.328, 5.731, 20.259], [7.303, 3.988, 23.188], [3.09, 5.792, 20.349], [4.639, 2.235, 24.293], [5.162, 9.225, 19.065], [5.893, 2.241, 22.71], [0.403, 5.595, 19.447], [0.682, 7.487, 24.67], [5.893, 9.231, 22.703], [2.054, 3.984, 23.188], [2.055, 0.484, 23.19], [2.652, 9.514, 19.078], [9.987, 3.838, 21.007], [1.263, 0.276, 19.106], [4.664, 7.731, 18.062], [5.946, 4.681, 14.299], [8.216, 2.465, 17.037], [0.195, 2.73, 14.659], [9.473, 9.151, 15.21], [2.91, 3.162, 13.669], [4.741, 7.109, 20.307], [2.214, 1.715, 14.922], [2.373, 0.446, 21.094], [8.555, 9.167, 17.031], [4.77, 1.948, 18.947], [2.656, 5.022, 16.955], [9.817, 6.069, 11.808], [10.416, 9.498, 13.709], [6.734, 0.522, 12.037], [8.026, 2.348, 14.847], [4.437, 8.355, 16.498], [3.098, 6.757, 18.352], [1.392, 10.257, 14.246], [3.916, 0.94, 15.666], [7.107, 8.525, 16.333], [9.322, 2.456, 13.604], [7.582, 2.169, 19.125], [8.942, 0.45, 16.987], [10.389, 9.697, 19.6], [9.614, 7.745, 17.512]]}, "run_times": ["melt and quench of 2 cells with the learned potential PET-MAD, 64 runs (173 atoms): 2,274 to 6,916 s each on 4 vCPUs (AMD EPYC, Intel Xeon).", "r²SCAN relaxation in VASP, 128 runs (173 atoms): 1,358 to 14,206 s each on 16 vCPUs (AMD EPYC, Intel Xeon).", "HSE06 single point in VASP, 4 runs (173 atoms): 2,264 to 3,886 s each on 16 vCPUs (AMD EPYC, Intel Xeon)."]}